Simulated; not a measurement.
{"formula": "Hf3VFe8", "space_group": "R3m", "property": "magnetic ground state among collinear orders", "method": {"name": "r²SCAN", "program": "dft", "known_error": "On metals of V to Ni other than oxides and halides in our tests, it told rightly whether a magnet has a net moment or is an antiferromagnet in 82 of 96, made strong magnets' net moments 14% too large on average, and gave moments to 13 of 22 that have no magnetic order. Its competing phases and elements may have used any of our builds. Put on one zero, their energies agreed within 0.13 meV per atom in nine of ten, but about one magnetic run in fifty ended in another state."}, "notes": ["The moments are spins alone, and a site's is that within a sphere whose radius is about 0.4 of its atom's shortest bond.", "A label such as Hf1 counts that element's sites, in the structure's order.", "The values with spin–orbit coupling rest on a further run, with no atom moved and the spins started along c. All the others leave it out.", "Moments that are too large can reverse the polarisation's sign, as they do in iron.", "r²SCAN puts the magnetic metals Cr, Fe and Co too low in energy beside many of their compounds, so one that has been made can seem unstable, most of all where that element is among its competing phases.", "In our tests r²SCAN made most magnetic metals' net moments too large, a few by over half. A weak moment can be several times too large, and even a large one may not be real."], "caution": "Some of these results are doubtful; see the notes after them.", "structure": {"cell": {"a": 4.926, "c": 24.103}, "sites": [["Hf", "3a", 0, 0, 0], ["Hf", "3a", 0, 0, 0.1264], ["Hf", "3a", 0, 0, 0.5042], ["V", "3a", 0, 0, 0.6278], ["Fe", "3a", 0, 0, 0.3143], ["Fe", "3a", 0, 0, 0.8148], ["Fe", "9b", 0.1665, 0.8335, 0.3972], ["Fe", "9b", 0.1672, 0.8328, 0.8987]], "relaxed_in": "r²SCAN", "starting_structure": "a calculated one from the Alexandria database"}, "values": {"magnetic_order": "ferrimagnetic", "kind_of_order_is_decided_in_this_method": true, "net_moment_μB_per_formula_unit": 13.87, "magnetisation_T": 0.96, "site_moments_μB": {"Hf1": -0.44, "Hf2": -0.52, "Hf3": -0.49, "V": -2.25, "Fe1": 2.48, "Fe2": 2.47, "Fe3": 2.47, "Fe4": 2.5}, "spin_polarisation_at_fermi_level_percent": -27, "with_spin_orbit": {"sizes_of_spin_moments_μB": {"Hf": 0.49, "V": 2.28, "Fe": 2.46}, "net_spin_moment_μB_per_formula_unit": 13.6}, "without_it_on_the_same_k_points": {"sizes_of_spin_moments_μB": {"Hf": 0.49, "V": 2.28, "Fe": 2.46}, "net_spin_moment_μB_per_formula_unit": 13.59}, "list_of_orders": [{"order": "the ground state's order (spins opposed in none of the Fe1–Fe4 pairs at 2.44 Å, none of the Fe1–Fe3 pairs at 2.45 Å, none of the Fe2–Fe4 pairs at 2.48 Å, none of the Fe2–Fe3 pairs at 2.48 Å and all of the Fe3–V pairs at 2.86 Å)", "energy_meV_per_magnetic_atom": 0}, {"order": "spins opposed in none of the Fe1–Fe4 pairs at 2.44 Å, none of the Fe1–Fe3 pairs at 2.45 Å, none of the Fe2–Fe4 pairs at 2.48 Å, all of the Fe2–Fe3 pairs at 2.48 Å and all of the Fe3–V pairs at 2.86 Å", "energy_meV_per_magnetic_atom": 66}, {"order": "spins opposed in all of the Fe1–Fe4 pairs at 2.44 Å, none of the Fe1–Fe3 pairs at 2.45 Å, none of the Fe2–Fe4 pairs at 2.48 Å, none of the Fe2–Fe3 pairs at 2.48 Å and all of the Fe3–V pairs at 2.86 Å (1.5 μB on V)", "energy_meV_per_magnetic_atom": 71}]}, "ground_state": {"method": "r²SCAN", "program": "dft", "energy_above_hull_meV_per_atom": 42}, "notes_on_the_results": {"notes": ["By their coarse meshes of k-points, the list's energies can be several meV off.", "The polarisation is averaged over about 0.1 eV, and is negative since it favours the minority spin.", "Spins are parallel out to 2.48 Å, and opposed in all of the Fe3–V pairs at 2.86 Å and in all of the Fe1–V pairs at 2.88 Å.", "This is the lowest state found from 61 collinear starts. The list's distances and energies, per V or Fe atom, are from rougher runs with fewer k-points, on the structure relaxed from parallel spins. Some spins of a parallel start turned over by themselves, so there is no relaxed parallel state to compare with. The list leaves out further states, from +71 up."]}}